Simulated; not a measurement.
{"formula": "SrAl2O4", "space_group": "Pnma", "property": "Bader charges", "method": {"name": "r²SCAN, with Bader's analysis of the density", "program": "our DFT code", "known_error": "In our tests on over 100 crystals, our DFT code's and VASP's mean charges of an element differed by 0.01 e in the median, and by about 0.3 e at most, in perchlorates, where our DFT code's match a calculation with all the electrons."}, "notes": ["A Bader charge is not an oxidation state: in a salt it's usually smaller, and in an alloy it also counts how the atoms share the space.", "Our own script averages the atoms' charges, and gives any maximum of the density on a bond between two like atoms of a non-metal or metalloid to those atoms.", "The remaining notes are on the crystal's structure and ground state.", "The gap in r²SCAN is typically 20 to 30% too narrow, by our tests."], "caution": "The crystal's structure or ground state is in some doubt; see the notes after the results.", "structure": {"cell": {"a": 9.231, "b": 2.906, "c": 10.6}, "sites": [["Sr", "4c", 0.243, 0.25, 0.1575], ["Al", "4c", 0.0635, 0.25, 0.3936], ["Al", "4c", 0.0783, 0.25, 0.8989], ["O", "4c", 0.0692, 0.25, 0.5726], ["O", "4c", 0.2989, 0.25, 0.8569], ["O", "4c", 0.3902, 0.25, 0.5147], ["O", "4c", 0.4743, 0.25, 0.2863]], "relaxed_in": "r²SCAN", "starting_structure": "a guess, made by putting other elements into a known structure and scaling its cell"}, "values": {"mean_charges_e": {"Sr": 1.55, "Al": 2.57, "O": -1.67}, "mean_basin_volumes_Å3": {"Sr": 13.5, "Al": 3.4, "O": 12.7}}, "ground_state": {"method": "r²SCAN", "program": "our DFT code", "energy_above_hull_meV_per_atom": 162, "magnetic_order": "none"}, "notes_on_the_results": {"notes": ["The remaining notes are on the crystal's structure and ground state.", "The crystal lies 162 meV per atom above another structure of this formula, a measured one (COD 2002284) in space group P2_1."]}, "run_times": {"this_property": ["Our DFT code, r²SCAN single point with Bader charges (28 atoms, 132 k-points): 12 s on 16 vCPUs (Intel Xeon)."]}}